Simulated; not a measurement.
{"title": "Later ligand exchange, on amorphous SiO₂ with 4.1 OH per nm²: first Sn(NMe₂)₄ binds at O–H and loses NMe₂ as HNMe₂; then the grafted group loses NMe₂ as HNMe₂ to another O–H; and in this step the grafted group loses NMe₂ as HNMe₂ to another O–H", "sort": "later ligand exchange", "process": "Steps of this sort occur in a precursor's half-cycle of atomic layer deposition. These molecules and this surface are one of many combinations that were calculated for comparison, and need not be a working process.", "equation": "O–H* + (O)₂Sn(NMe₂)₂* → (O)₃Sn(NMe₂)* + HNMe₂", "notation": "A star marks what is bound to the surface. The atoms before a grafted atom count the surface's hydrogens that its ligands have taken, and it may be bonded to more. NMe₂ is dimethylamido.", "surface": "amorphous SiO₂ with 4.1 OH per nm², carrying the product of O–H* + Sn(NMe₂)₄ → O–Sn(NMe₂)₃* + HNMe₂, and then of O–H* + O–Sn(NMe₂)₃* → (O)₂Sn(NMe₂)₂* + HNMe₂. Its Sn atom is bonded to two O of the face's own", "molecules": ["Sn(NMe₂)₄, tetrakis(dimethylamido)tin (TDMASn)", "HNMe₂, dimethylamine"], "series": [{"series": "on several surfaces: first Sn(NMe₂)₄ binds at X–H and loses NMe₂ as HNMe₂; then the grafted group loses NMe₂ as HNMe₂ to another X–H; and in this step the grafted group loses NMe₂ as HNMe₂ to another X–H", "what_changes": "the surface", "here": "amorphous SiO₂ with 4.1 OH per nm²"}, {"series": "on amorphous SiO₂ with 4.1 OH per nm²: first M(NMe₂)₄ binds at O–H and loses NMe₂ as HNMe₂; then the grafted group loses NMe₂ as HNMe₂ to another O–H; and in this step the grafted group loses NMe₂ as HNMe₂ to another O–H", "what_changes": "the central atom M", "here": "Sn"}, {"series": "on amorphous SiO₂ with 4.1 OH per nm²: Sn(NMe₂)₄ loses one NMe₂ after another, the first as it arrives from the gas", "what_changes": "the number of ligands already lost", "here": 2}], "method": {"slab": "The slab was cut from a glass that the learned potential PET-MAD-S 1.6 quenched from the melt, and that r²SCAN+rVV10 relaxed to zero stress. Its lower part is held, and the cut bonds there are capped with H or OH. That potential chose which silanols to condense, and annealed the top, and r²SCAN+rVV10 then chose among several forms. This is one patch of 1.5 nm² of one glass, whose sites differ from each other and from other patches'. It has strained small rings, and hollows about 5 Å deep. The first exchange was kept to silanols with another Si's within 3.2 Å, so that a second is in reach. For this record DFT relaxed all but the 34 held atoms of the slab's 118 (SnSi₂₉C₄H₂₂N₂O₆₀), in a periodic cell of 12.05 by 12.04 Å at 91° (1.45 nm²) that is 27.5 Å high.", "dft": "Plane-wave PAW DFT in our DFT code, with a cutoff of 540 eV (around which the plane waves fade out), the Γ point alone, Gaussian smearing of 0.01 eV and a dipole correction. Each gas is one molecule in a box, at the same cutoff. Structures were converged on r²SCAN+rVV10's own forces, to 0.03 eV/Å unless a doubt says otherwise, by our optimiser, in which a learned potential only chooses the next point. Each energy is then a single point with a search for lower electronic states, magnetic ones included. The values in HSE06-D3(BJ), rev-vdW-DF2, RPBE and ωB97M-V are such single points on r²SCAN+rVV10's structures, and not those methods' own minima or saddles. RPBE has no dispersion term, so can put a state that dispersion binds, as it does a large adsorbed molecule, far too high.", "search": "Paths were searched with the potential PET-MAD (PET-MAD-S 1.6, learned from r²SCAN without spin), with D3(BJ) added. From 6 choices of reacting atoms it relaxed 224 poses with the bonds half made, tried to climb from 34 of them to saddles, and drove the bonds from 20 other starts, and found 27 paths, repeats included. A second learned potential made 175 further searches for saddles. 5 of the lowest paths were then tried in DFT. The record gives one that runs downhill from the gas if there is one, and otherwise the lowest, preferring those without side reactions. Each saddle has a negative curvature in DFT, and was followed down on both sides. A lower path, or another reaction altogether, may exist.", "clusters": "A value “on a cluster” is the slab's in ωB97M-V, plus the named method's less ωB97M-V's on C2H14N2O3SiSn, which is cut from each structure around the reacting atoms, with H on its 7 cut bonds. A gas is its own cluster. Those runs are our DFT code's, all-electron and scalar-relativistic, with the functionals in x2c-TZVPPall with added diffuse functions, and with no counterpoise correction. CCSD(T) is on restricted Hartree–Fock orbitals, with a frozen core and frozen natural orbitals, in x2c-TZVPPall, and MP2 adds the step to x2c-QZVPPall with diffuse functions, without extrapolating. Whatever the cluster leaves out, such as most of a molecule's binding by dispersion, stays the hybrid's. As a test of the cut, the change from r²SCAN+rVV10 to ωB97M-V in the barrier differs by 0.07 eV between cluster and slab, or 29% of that value.", "zero_point_terms": "They are harmonic, from the vibrations of 16 atoms at and around the reacting bonds, with all the others held. Each is for r²SCAN+rVV10's own states, and needn't suit a method whose value is between others.", "warnings": "The optimiser's points go through the program's interface for dynamics, which can warn of a trajectory's energy whenever the search jumps to an unrelated structure. A real change of electronic state at a given structure shows against its single point, and is then listed as a doubt."}, "known_errors": ["This sort of step missed our check against measurements. Against 4 measured apparent activation energies, of silanes with silica's OH and of water with Al–CH₃, with zero-point terms added, r²SCAN+rVV10 was off by 0.27 eV on average (31% of their mean size), and too low in 2. On the same structures the error was 0.26 eV (30%) in HSE06-D3(BJ), 0.28 eV (33%) in rev-vdW-DF2, 0.48 eV (56%) in RPBE. Of 5 differences over 0.3 eV between those cases, r²SCAN+rVV10 had the right sign in 3, and was off by 0.45 eV (55%) on average. One reference was measured in supercritical CO₂, and one is our slope through two measured rates. No barrier of a metal precursor, or on a nitride, was checked. As a rough test of energies, one molecule's ligand exchanges in r²SCAN+rVV10 released this share of a whole cycle's measured heat, which includes the film's condensation: 72% for Al₂O₃.", "In 97 random steps of this kind, searched with one potential, a second search with twice the tries found a path more than 0.1 eV lower, or one with no barrier, in 16, where barriers averaged 0.9 eV. Three slower ones hadn't ended, and neither search can find a mechanism that wasn't among its routes.", "On our structures, mostly of non-metals, VASP's single points repeated 133 of r²SCAN+rVV10's barriers to 0.008 eV on average (1% of their mean size), and 159 reaction energies to 0.012 eV (1%). A finer k-mesh moved such values by under 0.01 eV on average (under 1%), and by 0.17 eV at most.", "Energies are electronic ones, extrapolated to no smearing, with no zero-point, thermal or entropy terms and no spin–orbit coupling. They hold for this slab and coverage, and the slab's size wasn't varied for this case."], "doubts": ["Some of these results are doubtful; see the notes after them."], "reacting_bonds": {"site_and_mechanism": "at an OH bonded to one Si, with that group's own hydrogen", "bonds_to_form": ["H93–N111", "Sn100–O92"], "bonds_to_break": ["O92–H93"], "bonds_free_to_break_or_stay": ["Sn100–N111"]}, "outcome": "One saddle was found on the path. The path's largest rise is from the path's end to the products apart.", "values": [{"quantity": "barrier", "definition": "The energy of the saddle less that of the surface before the step. The path itself starts 0.21 eV above the latter, and no barrier between those two was calculated.", "eV": {"r²SCAN+rVV10": 0.25, "CCSD(T) on a cluster": 0.35, "HSE06-D3(BJ)": 0.38, "rev-vdW-DF2": 0.28, "RPBE": 0.81, "ωB97M-V": 0.3}, "agreement": "The slab's 4 methods with dispersion span 0.13 eV, or 52% of r²SCAN+rVV10's value.", "zero_point_term_to_add_eV": {"r²SCAN+rVV10": -0.06}}, {"quantity": "reverse barrier", "definition": "The energy of the saddle less that of the path's end.", "eV": {"r²SCAN+rVV10": 1.12, "CCSD(T) on a cluster": 1.24, "HSE06-D3(BJ)": 1.12, "rev-vdW-DF2": 0.99, "RPBE": 1.1, "ωB97M-V": 1.25}, "agreement": "The slab's 4 methods with dispersion span 0.26 eV, or 23% of r²SCAN+rVV10's value.", "zero_point_term_to_add_eV": {"r²SCAN+rVV10": -0.13}}, {"quantity": "largest rise", "definition": "Each method's own largest rise from one state to a later one, between the reactants and the products, among the states that it calculated. In r²SCAN+rVV10 it's from the path's end to the products apart.", "eV": {"r²SCAN+rVV10": 1.46, "CCSD(T) on a cluster": 1.44, "HSE06-D3(BJ)": 1.4, "rev-vdW-DF2": 1.32, "RPBE": 0.81, "ωB97M-V": 1.45}, "agreement": "The slab's 4 methods with dispersion span 0.14 eV, or 10% of r²SCAN+rVV10's value.", "zero_point_term_to_add_eV": {"r²SCAN+rVV10": -0.1}}, {"quantity": "reaction energy", "definition": "The energy of the products apart less that of the surface before the step. It's negative where the step releases energy. The surface after was relaxed from this path's end, and may not be in its lowest form.", "eV": {"r²SCAN+rVV10": 0.59, "CCSD(T) on a cluster": 0.55, "HSE06-D3(BJ)": 0.65, "rev-vdW-DF2": 0.6, "RPBE": 0.23, "ωB97M-V": 0.5}, "agreement": "The slab's 4 methods with dispersion agree on the sign, and span 0.15 eV, or 25% of r²SCAN+rVV10's value. RPBE, without dispersion, has the same sign as r²SCAN+rVV10.", "zero_point_term_to_add_eV": {"r²SCAN+rVV10": -0.03}}, {"quantity": "reaction energy before anything leaves", "definition": "The energy of the path's end less that of the surface before the step.", "eV": {"r²SCAN+rVV10": -0.87, "CCSD(T) on a cluster": -0.89, "HSE06-D3(BJ)": -0.75, "rev-vdW-DF2": -0.71, "RPBE": -0.29, "ωB97M-V": -0.94}, "agreement": "The slab's 4 methods with dispersion agree on the sign, and span 0.23 eV, or 26% of r²SCAN+rVV10's value. RPBE, without dispersion, has the same sign as r²SCAN+rVV10.", "zero_point_term_to_add_eV": {"r²SCAN+rVV10": 0.07}}, {"quantity": "desorption energy of what leaves", "definition": "The energy of the products apart less that of the path's end. It includes the surface's relaxation afterwards, and no barrier to it was searched for.", "eV": {"r²SCAN+rVV10": 1.46, "CCSD(T) on a cluster": 1.44, "HSE06-D3(BJ)": 1.4, "rev-vdW-DF2": 1.32, "RPBE": 0.51, "ωB97M-V": 1.45}, "agreement": "The slab's 4 methods with dispersion agree on the sign, and span 0.14 eV, or 10% of r²SCAN+rVV10's value. RPBE, without dispersion, has the same sign as r²SCAN+rVV10.", "zero_point_term_to_add_eV": {"r²SCAN+rVV10": -0.1}}], "notes": ["A separate search over sites and conformers found no product of this equation alone that lies more than 0.05 eV below this path's.", "No rate is given, since the barrier or the vibrations that were calculated don't support one."], "states": {"about": "All of these are r²SCAN+rVV10's, unless a key names another method. An atom's number is its place in the cell, and a bonded neighbour is any atom within about 1.3 times the sum of the covalent radii, which at a saddle can be a mere contact. Energies count from the surface before the step, with any arriving gas far away. An imaginary wavenumber is from DFT's curvature along a direction that the optimiser's model gave, so its size is a lower limit. A slab's gap and edges are those of the whole thin slab at its k-points, surface states and underside included, so they aren't the material's own. Where a molecule has no bound empty level, its LUMO is a state of its box. The dipole is the whole cell's, and is positive where its positive end is on top.", "in_order": [{"state": "the surface before the step", "is": "a minimum", "energy_eV": 0.0, "lengths_Å": {"H93–N111": 1.73, "Sn100–O92": 4.28, "O92–H93": 1.0, "Sn100–N111": 2.05}, "bonded_neighbours_Å": {"O92": "H93 1.00, Si71 1.60", "H93": "O92 1.00", "Sn100": "O99 1.96, O96 2.01, N102 2.02, N111 2.05", "N111": "C112 1.47, C110 1.48, Sn100 2.05"}, "bader_charges_e": {"O92": -1.49, "H93": 0.62, "Sn100": 2.28, "N111": -1.18}, "gap_eV": {"r²SCAN+rVV10": 3.29, "HSE06-D3(BJ)": 4.38}, "band_edges_from_the_vacuum_eV": {"r²SCAN+rVV10": {"highest_filled": -5.63, "lowest_empty": -2.34}, "HSE06-D3(BJ)": {"highest_filled": -6.32, "lowest_empty": -1.95}}, "dipole_e_Å": 0.13}, {"state": "the path's start", "is": "a minimum", "energy_eV": 0.21, "lengths_Å": {"H93–N111": 1.56, "Sn100–O92": 3.69, "O92–H93": 1.02, "Sn100–N111": 2.06}}, {"state": "the saddle", "is": "a saddle", "energy_eV": 0.25, "lengths_Å": {"H93–N111": 1.43, "Sn100–O92": 2.85, "O92–H93": 1.08, "Sn100–N111": 2.1}, "angles_deg": {"O92–H93–N111": 154, "Sn100–N111–H93": 88, "H93–O92–Sn100": 61, "N111–Sn100–O92": 57}, "imaginary_wavenumber_per_cm": 67, "bonded_neighbours_Å": {"O92": "H93 1.08, Si71 1.60", "H93": "O92 1.08", "Sn100": "O99 1.98, O96 2.03, N102 2.00, N111 2.10", "N111": "C110 1.46, C112 1.47, Sn100 2.10"}, "bader_charges_e": {"O92": -1.52, "H93": 0.62, "Sn100": 2.27, "N111": -1.19}, "gap_eV": {"r²SCAN+rVV10": 2.81, "HSE06-D3(BJ)": 3.81}, "dipole_e_Å": -0.07}, {"state": "the path's end", "is": "a minimum", "energy_eV": -0.87, "lengths_Å": {"H93–N111": 1.02, "Sn100–O92": 2.03, "O92–H93": 2.37, "Sn100–N111": 2.28}, "bonded_neighbours_Å": {"O92": "Si71 1.61, Sn100 2.03", "H93": "N111 1.02", "Sn100": "O99 2.00, O92 2.03, O96 2.07, N102 2.01, N111 2.28", "N111": "H93 1.02, C112 1.47, C110 1.48, Sn100 2.28"}, "bader_charges_e": {"O92": -1.49, "H93": 0.4, "Sn100": 2.42, "N111": -1.09}, "gap_eV": {"r²SCAN+rVV10": 3.12, "HSE06-D3(BJ)": 4.16}, "dipole_e_Å": 0.07}, {"state": "the surface after the step", "is": "a minimum", "lengths_Å": {"Sn100–O92": 1.99}, "bonded_neighbours_Å": {"O92": "Si71 1.63, Sn100 1.99", "Sn100": "O99 1.98, O92 1.99, O96 2.00, N102 1.99"}, "bader_charges_e": {"O92": -1.46, "Sn100": 2.4}, "gap_eV": {"r²SCAN+rVV10": 3.09, "HSE06-D3(BJ)": 4.14}, "band_edges_from_the_vacuum_eV": {"r²SCAN+rVV10": {"highest_filled": -5.93, "lowest_empty": -2.84}, "HSE06-D3(BJ)": {"highest_filled": -6.63, "lowest_empty": -2.49}}, "dipole_e_Å": -0.17}, {"state": "the leaving gas", "is": "a molecule of C₂H₇N", "lengths_Å": {"H93–N111": 1.01}, "bonded_neighbours_Å": {"H93": "N111 1.01", "N111": "H93 1.01, C110 1.45, C112 1.45"}, "bader_charges_e": {"H93": 0.34, "N111": -1.03}, "homo_lumo_gap_eV": {"r²SCAN+rVV10": 5.15, "HSE06-D3(BJ)": 5.61}}]}, "structures": {"about": "Positions in Å of the reacting groups and the atoms that hold them, with the vacuum along +z. The slab is periodic in its plane, so two bonded atoms may be printed a cell apart. The minima and saddles are r²SCAN+rVV10's.", "the path's start": "Si71 10.31 0.57 14.46; O92 11.24 0.50 15.75; H93 11.60 1.37 16.13; O96 9.45 4.32 14.74; O99 11.52 5.73 16.17; Sn100 10.53 4.05 16.42; N102 9.66 3.99 18.22; C110 13.10 3.06 15.40; N111 12.15 2.79 16.48; C112 12.82 2.86 17.79; H113 13.87 2.28 15.40; H114 12.58 3.02 14.44; H115 13.59 4.03 15.50; H116 13.60 2.10 17.81; H117 12.11 2.64 18.59; H118 13.28 3.83 17.97", "the saddle": "Si71 10.20 0.69 14.49; O92 10.85 0.94 15.92; H93 11.76 1.49 16.12; O96 9.48 4.21 14.70; O99 11.65 5.51 16.06; Sn100 10.73 3.77 16.23; N102 9.92 3.70 18.06; C110 13.46 2.94 15.27; N111 12.53 2.67 16.36; C112 13.15 2.89 17.67; H113 14.32 2.26 15.37; H114 12.97 2.73 14.32; H115 13.83 3.97 15.27; H116 14.02 2.23 17.74; H117 12.46 2.65 18.47; H118 13.49 3.92 17.79", "the path's end": "Si71 10.19 0.91 14.50; O92 10.89 1.50 15.82; H93 12.76 2.00 17.19; O96 9.40 4.10 14.76; O99 11.79 5.19 15.75; Sn100 10.81 3.50 16.16; N102 10.09 3.67 18.03; C110 13.82 2.75 15.63; N111 12.92 2.92 16.79; C112 13.52 3.79 17.82; H113 14.78 2.34 15.93; H114 13.35 2.08 14.91; H115 13.96 3.72 15.16; H116 14.47 3.39 18.16; H117 12.82 3.89 18.65; H118 13.68 4.78 17.38"}, "notes_on_the_results": {"doubts": ["The step draws O96 and O92, which are to hold Sn100, from 5.0 to 3.2 Å apart. Its energies include any strain of that, and may be far lower at a closer pair."]}, "run_times": ["search for the lowest product with the learned potential PET-MAD and D3(BJ), 3 runs (118 to 138 atoms): 883 to 1,024 s each on 16 vCPUs (AMD EPYC, Intel Xeon).", "first guesses at the step's saddles with the learned potential PET-MAD and D3(BJ), 3 runs (118 to 138 atoms): 790 to 830 s each on 16 vCPUs (AMD EPYC).", "relaxations with a learned potential, and not DFT, 3 runs (108 to 128 atoms): 16 to 82 s each on one shared H100.", "checks of the proposed structures with the learned potential PET-MAD and D3(BJ), 4 runs (118 to 138 atoms): 73 to 199 s each on 8 vCPUs (AMD EPYC).", "r²SCAN+rVV10 relaxation in our DFT code, with the learned potential PET-MAD choosing the steps, 16 runs (101 to 128 atoms): 30 to 125 s each on 16 vCPUs (AMD EPYC, AMD EPYC 9755).", "r²SCAN+rVV10 single point in our DFT code, with a search for lower electronic states, 19 runs (101 to 128 atoms): 40 to 142 s each on 16 vCPUs (AMD EPYC, Intel Xeon).", "r²SCAN+rVV10 relaxation of a molecule in our DFT code, with the learned potential PET-MAD choosing the steps (37 atoms): 37 s on 16 vCPUs (AMD EPYC).", "r²SCAN+rVV10 single point of a molecule in our DFT code, with a search for lower electronic states (37 atoms): 30 s on 16 vCPUs (AMD EPYC).", "search for the step's paths with the learned potential PET-MAD and D3(BJ) (118 atoms): 3,975 s on 16 vCPUs (AMD EPYC).", "searches for saddles and their ends with a learned potential, and not DFT, 3 runs (118 atoms): 35 to 146 s each on one shared H100.", "turning groups about their bonds, with no energies: 2 s on 4 vCPUs (AMD EPYC).", "r²SCAN+rVV10 search for saddles and their ends in our DFT code, with the learned potential PET-MAD choosing the steps (118 atoms): 1,034 s on 16 vCPUs (AMD EPYC).", "r²SCAN+rVV10 relaxation of a molecule in our DFT code, with the learned potential PET-MAD choosing the steps, 2 runs (10 atoms): 21 to 68 s each on 8 vCPUs (AMD EPYC, Intel Xeon).", "r²SCAN+rVV10 single point of a molecule in our DFT code, with a search for lower electronic states, 2 runs (10 atoms): 19 to 31 s each on 8 vCPUs (AMD EPYC, Intel Xeon).", "rev-vdW-DF2 single point of a molecule in our DFT code, with a search for lower electronic states (10 atoms): 15 s on 8 vCPUs (AMD EPYC).", "RPBE single point of a molecule in our DFT code, with a search for lower electronic states (10 atoms): 8 s on 8 vCPUs (AMD EPYC).", "HSE06-D3(BJ) single point of a molecule in our DFT code, with a search for lower electronic states (10 atoms): 19 s on 8 vCPUs (AMD EPYC).", "ωB97M-V single point of a molecule in our DFT code, with a search for lower electronic states (10 atoms): 45 s on 8 vCPUs (AMD EPYC).", "rev-vdW-DF2 single point in our DFT code, with a search for lower electronic states (118 atoms): 64 s on 16 vCPUs (AMD EPYC).", "RPBE single point in our DFT code, with a search for lower electronic states (118 atoms): 42 s on 16 vCPUs (AMD EPYC).", "HSE06-D3(BJ) single point in our DFT code, with a search for lower electronic states (118 atoms): 217 s on 16 vCPUs (AMD EPYC).", "ωB97M-V single point in our DFT code, with a search for lower electronic states (118 atoms): 1,149 s on 16 vCPUs (Intel Xeon).", "rev-vdW-DF2 single points on 3 structures in our DFT code, with a search for lower electronic states (118 atoms): 115 s on 16 vCPUs (AMD EPYC).", "RPBE single points on 3 structures in our DFT code, with a search for lower electronic states (118 atoms): 75 s on 16 vCPUs (AMD EPYC).", "HSE06-D3(BJ) single points on 3 structures in our DFT code, with a search for lower electronic states (118 atoms): 1,044 s on 16 vCPUs (Intel Xeon).", "ωB97M-V single points on 3 structures in our DFT code, with a search for lower electronic states (118 atoms): 3,235 s on 16 vCPUs (Intel Xeon).", "r²SCAN+rVV10 force constants by finite differences in our DFT code, 4 runs (108 to 118 atoms): 290 to 983 s each on 16 vCPUs (AMD EPYC).", "r²SCAN+rVV10 force constants by finite differences in our DFT code (10 atoms): 179 s on 8 vCPUs (AMD EPYC).", "single points of a molecule or a capped cluster in HSE06-D3(BJ), ωB97M-V, r²SCAN+rVV10, in a triple-zeta basis, in our DFT code, 5 runs (10 to 23 atoms): 3 to 18 s each on 8 vCPUs (AMD EPYC).", "CCSD(T) of a molecule or a capped cluster in a triple-zeta basis, with MP2 in a quadruple-zeta one, in our DFT code, 3 runs (23 atoms): 54 to 130 s each on 32 vCPUs (AMD EPYC, AMD EPYC 9755, Intel Xeon).", "CCSD(T) of a molecule or a capped cluster in a triple-zeta basis, with MP2 in a quadruple-zeta one, in our DFT code (13 atoms): 66 s on 16 vCPUs (AMD EPYC).", "CCSD(T) of a molecule or a capped cluster in a triple-zeta basis, with MP2 in a quadruple-zeta one, in our DFT code (10 atoms): 10 s on 8 vCPUs (AMD EPYC)."]}